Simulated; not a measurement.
{"formula": "NaCu2NbS4", "space_group": "Ama2", "property": "dielectric response", "method": {"name": "r²SCAN perturbation theory, at 0 K", "program": "dft"}, "notes": ["Our six compounds of Cu had electronic permittivities 15 to 38% too high.", "The indices and the reflectance, at normal incidence, hold well below the gap and above the vibrations, and the polarisability is by Clausius and Mossotti's relation. A single permittivity is a mean over directions, and the single index and the reflectance follow from the mean electronic permittivity. The principal indices are listed lowest first, and the birefringence is their spread.", "Tensors have x along a and y in the plane of a and b, and a Born tensor is that of the atom at its site's listed position, with a row for each direction of the field. An element's sites are numbered in the structure's order.", "The listed frequencies are harmonic, at Γ and transverse, with each degenerate set given once. Stability away from Γ wasn't calculated.", "The remaining notes are on the crystal's structure and ground state.", "r²SCAN puts Cu's and Ag's filled d levels too high, so such a compound's gap is typically 0.6 to 1.1 eV too narrow, and can close."], "caution": "Some of these results are doubtful; see the notes after them.", "structure": {"cell": {"a": 7.526, "b": 18.361, "c": 5.542}, "sites": [["Na", "4b", 0.25, 0.171, 0], ["Cu", "4a", 0, 0, 0.0813], ["Cu", "4b", 0.25, 0.3971, 0.0673], ["Nb", "4b", 0.25, 0.3896, 0.5653], ["S", "4b", 0.25, 0.2936, 0.3066], ["S", "4b", 0.25, 0.4958, 0.3324], ["S", "8c", 0.0045, 0.3962, 0.8142]], "relaxed_in": "r²SCAN", "starting_structure": "a calculated one from the Materials Project"}, "values": {"static_permittivity": null, "electronic_permittivity": 4.8, "ionic_permittivity": null, "refractive_index": 2.19, "principal_refractive_indices": [2.052, 2.152, 2.357], "birefringence": 0.305, "reflectance_below_the_gap": 0.139, "electronic_polarisability_Å3_per_formula_unit": 25.5, "static_permittivity_tensor": null, "electronic_permittivity_tensor": [[4.63, 0, 0], [0, 4.21, 0], [0, 0, 5.56]], "born_charges_e": [{"site": "Na", "mean": 1.38, "tensor": [[1.48, 0, 0], [0, 1.68, 0.14], [0, 0.11, 0.99]]}, {"site": "Cu1", "mean": 0.2, "tensor": [[0.12, 0.27, 0], [0.16, 0.01, 0], [0, 0, 0.46]]}, {"site": "Cu2", "mean": 0.19, "tensor": [[0.41, 0, 0], [0, 0.37, -0.08], [0, 0.05, -0.21]]}, {"site": "Nb", "mean": 2.2, "tensor": [[1.81, 0, 0], [0, 1.61, 0.67], [0, 0.77, 3.18]]}, {"site": "S1", "mean": -1.35, "tensor": [[-0.33, 0, 0], [0, -2.07, -0.93], [0, -1.44, -1.66]]}, {"site": "S2", "mean": -0.7, "tensor": [[-0.34, 0, 0], [0, -1.04, 0.41], [0, 0.55, -0.72]]}, {"site": "S3", "mean": -0.96, "tensor": [[-1.57, -0.08, 0.49], [0.06, -0.29, 0.01], [0.9, 0.2, -1.02]]}], "infrared_active_frequencies_cm-1": [7, 51, 77, 77, 88, 91, 101, 104, 111, 117, 122, 124, 132, 149, 176, 187, 193, 194, 206, 222, 222, 229, 230, 242, 261, 262, 266, 280, 289, 401, 403, 419, 421, 424, 455, 457], "permittivity_that_each_adds": null, "other_optical_frequencies_cm-1": [46, 66, 91, 116, 148, 210, 253, 282, 425], "highest_polar_longitudinal_frequency_cm-1": 471}, "ground_state": {"method": "r²SCAN", "program": "dft", "energy_above_hull_meV_per_atom": 24, "magnetic_order": "none"}, "notes_on_the_results": {"notes": ["The static permittivity is too unsure to count as a result. A polar vibration, at 7 cm⁻¹, is too near zero to tell whether the crystal would distort, since for such a vibration a real frequency under 22 cm⁻¹ can't be told from an imaginary one. As calculated, the static permittivity would be 159 along a, 8.03 along b and 7.21 along c, with a mean of 58.0. The polar vibrations' mean frequency, weighted by what each adds and taken over inverse squares, is only roughly 7 cm⁻¹.", "The lowest optical vibration's kinetic energy is 59% S, 20% Na and 19% Cu, and the highest one's 69% S and 30% Nb.", "In this method a strain lowers the structure's energy, so it is mechanically unstable, and these values are for it undistorted."], "on_the_method": {"known_error": "In our tests against measurements, in r²SCAN, electronic permittivities under 5, in transition metals' compounds, were typically 10% off (4 crystals)."}}, "run_times": {"this_property": ["r²SCAN DFPT Γ-point phonons, permittivity and Born charges with their ground state (16 atoms, 48 k-points, further k-points of its own for the field's response): 2.0 min on 16 vCPUs (Intel Xeon).", "r²SCAN DFPT Γ-point phonons with their ground state (16 atoms, 162 k-points): 4.1 min on 16 vCPUs (Intel Xeon).", "Together these used 99 vCPU-minutes."]}}